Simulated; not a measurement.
{"formula": "PuGa3", "space_group": "P6_3/mmc", "property": "altermagnetism and spin splitting", "method": {"name": "r²SCAN", "program": "dft", "known_error": "Its classing of a given order agreed with a second analysis for all 137 antiferromagnets in our tests, so it is as sure as the calculated order and structure."}, "notes": ["These values belong to the calculated collinear order, which may well not be the real one, and another order would have others.", "The values leave out spin–orbit coupling.", "The remaining notes are on the crystal's structure and ground state.", "A partly filled 5f shell has several states in r²SCAN, and a calculation can end in one that is up to 0.1 eV per atom above the lowest, with another gap and another ranking of the magnetic orders. In our tests, r²SCAN's volumes for metals with moments on plutonium ran from 6% too small to 10% too large.", "The moments on plutonium are the spins alone, without the orbital moment, which opposes the spin and is usually as large or larger. The real moments on plutonium, and their order, may be quite different, and in many such metals they vanish. With five 5f electrons plutonium's real moment is about 1 μB at most, and with six it is zero, so a larger spin here doesn't mean a larger real moment.", "DFT can miss strong correlation in the 5f bands of plutonium, so the real states at the Fermi level may be quite different.", "r²SCAN can give a metal moments that are too large, or that the real one lacks, and can choose the wrong order."], "caution": "The crystal's structure or ground state is in some doubt; see the notes after the results.", "structure": {"cell": {"a": 6.31, "c": 4.523}, "sites": [["Pu", "2c", "1/3", "2/3", 0.25], ["Ga", "6h", 0.8531, 0.7062, 0.25]], "relaxed_in": "r²SCAN", "starting_structure": "a calculated one from the Materials Project"}, "values": {"is_altermagnet": false, "largest_spin_moment_within_a_sphere_μB": 5.0}, "ground_state": {"method": "r²SCAN", "program": "dft", "energy_above_hull_meV_per_atom": 0, "magnetic_order": "antiferromagnetic"}, "notes_on_the_results": {"notes": ["In the calculated order, spins are opposed in 2/3 of the Pu–Pu pairs at 4.29 Å and in none at 4.52 Å. The real crystal's pattern can be another.", "It isn't an altermagnet, since a translation takes one spin's atoms to the other's, which makes the two spins' bands the same at every k-point. None of the orders that were searched is one.", "The remaining notes are on the crystal's structure and ground state.", "In its magnetic order, a distortion strains the crystal by up to 0.4% and shifts atoms by up to 0.02 Å, which is averaged out in the structure that is given.", "Spin–orbit coupling takes the ground state's density of states at the Fermi level from 0.67 to 0.98 per eV per atom. So large a change may come from a sharp peak, and is then unreliable."]}}